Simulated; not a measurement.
{"material": "amorphous C₉₄H₆ at 3.098 g/cm³", "family": "covalent amorphous films", "design": {"base": "C", "second": "H", "second_percent": 6, "third": null, "third_percent": 0, "fourth": null, "fourth_percent": 0, "packing": 92}, "nominal_atomic_percent": {"C": 94.0, "H": 6.0}, "method": "One cell of this glass, which learned potentials quenched from the melt and DFT then relaxed. One cell's values scatter about the glass's. Springs hindered gas molecules from forming while it was hot, and where there is Si they also hinder any O from bonding to C or H. The density is an input. So fast a quench leaves far more dangling bonds than a real film has, and the composition may really crystallise or unmix. VASP then calculated the cells in r²SCAN+rVV10 at one k-point, without spin. A cell counts as relaxed if no force is over 0.15 eV/Å. A learned potential proposes how the ions follow a strain or a field, and directions in which it slides are pinned. That can leave one cell's modulus a fifth too high. The moduli are Voigt's averages, an upper bound. Neighbours are counted within 0.4 Å of the sum of their covalent radii but not across four-membered rings, and their means are over the atoms other than hydrogen. The mean bond length averages each kind of bond's median, and leaves out bonds to hydrogen. The formation energy is from the elements' crystals and molecules, whose runs had their own cutoff and k-meshes, with no correction. The electrons' responses are plain r²SCAN's. The spectrum is of independent electrons on a finer mesh, with the empty bands raised by HSE06's shift. The index is at 633 nm, from ε∞ in a finite field, with that spectrum's dispersion. A defect's absorption can pull a cell's index below √ε∞.", "check_against_measurements": {"summary": "Against measurements on deposited films, at their measured densities, this method's mean error, and its root-mean-square error in a change, were: Young's modulus 15% high and 31% (9 cases, and 4 with no value); index 31% high and 76% (10 cases, and 7 with no value); dielectric constant κ 4% low and 23% (13 cases, and 1 with no value). Over amorphous materials of all sorts, they were 1% high and 2% for 50 bond lengths, and 1% high and 13% for 53 coordination numbers. The index did no better than predicting no change. No formation energy or thermal conductivity was compared.", "properties": {"Young's modulus": {"bar": "missed, with an error in a change of 31%, against a bar of 22% and 143% for predicting no change", "least_change_taken_as_resolved": "37%"}, "dielectric constant κ": {"bar": "missed, with an error in a change of 23%, against a bar of 15% and 40% for predicting no change", "least_change_taken_as_resolved": "27%"}, "mean bond length": {"bar": "missed, with an error in a change of 2.7% among films, against a bar of 2% and 22% for predicting no change", "least_change_taken_as_resolved": "4%"}, "mean coordination number": {"bar": "missed, with an error in a change of 13% (15% among films), against a bar of 10% and 69% for predicting no change", "least_change_taken_as_resolved": "17%"}}, "failed": {"refractive index": "an error in a change of 76%, against a bar of 3.5% and 18% for predicting no change"}}, "atoms_in_the_cell": {"C": 96, "H": 6}, "density_g_per_cm3": 3.098, "youngs_modulus_gpa": 734.529, "mean_coordination": 3.812, "mean_bond_length_angstrom": 1.534, "formation_energy_ev_per_atom": 0.526, "pressure_gpa": 3.732, "bulk_modulus_gpa": 346.916, "shear_modulus_gpa": 320.164, "failures": [], "structure_from_the_learned_potential": {"cubic_cell_side_angstrom": 8.533, "positions_angstrom": {"C": [[1.355, 1.303, 6.409], [3.401, 8.125, 5.367], [0.176, 1.754, 4.385], [7.929, 3.823, 8.508], [7.915, 0.401, 4.57], [7.707, 3.825, 2.527], [5.649, 5.438, 2.016], [0.05, 2.537, 7.983], [5.736, 8.03, 5.717], [3.119, 4.89, 2.924], [0.079, 7.996, 0.588], [2.171, 3.514, 5.692], [4.679, 8.234, 4.801], [3.817, 6.048, 3.615], [5.151, 6.37, 7.363], [3.386, 1.284, 1.073], [3.975, 3.618, 3.238], [2.152, 1.049, 0.176], [8.485, 5.836, 6.762], [1.013, 2.045, 0.616], [5.889, 1.854, 4.241], [5.295, 5.461, 3.531], [7.913, 4.928, 3.635], [3.345, 4.015, 6.477], [7.806, 6.728, 5.943], [0.154, 4.179, 1.228], [0.042, 4.317, 4.833], [1.919, 5.827, 0.876], [5.058, 7.839, 7.186], [5.574, 4.188, 7.99], [6.206, 3.999, 1.857], [4.989, 3.085, 2.227], [0.115, 0.161, 1.957], [5.668, 1.809, 2.754], [3.122, 5.04, 1.448], [0.575, 5.634, 2.966], [4.257, 4.918, 5.623], [8.274, 3.014, 5.447], [2.649, 1.15, 7.238], [6.457, 6.565, 5.429], [0.695, 7.062, 3.364], [3.828, 7.343, 2.886], [1.533, 3.307, 1.249], [5.822, 3.078, 4.796], [0.501, 5.592, 1.462], [6.566, 0.803, 5.246], [2.985, 3.754, 0.674], [1.609, 8.073, 0.168], [3.307, 1.165, 2.608], [0.219, 2.43, 2.982], [6.644, 1.705, 6.515], [5.33, 2.775, 8.443], [1.742, 7.649, 7.27], [2.267, 7.245, 1.16], [6.479, 3.638, 0.474], [2.637, 2.323, 4.8], [1.588, 3.181, 2.771], [5.873, 1.533, 7.813], [0.069, 7.898, 5.512], [4.887, 5.49, 8.318], [3.102, 8.269, 6.792], [2.05, 5.407, 7.971], [6.554, 6.125, 3.991], [1.45, 6.19, 6.904], [7.989, 6.581, 0.943], [2.672, 8.416, 3.13], [8.033, 0.083, 7.826], [7.503, 1.46, 7.709], [4.896, 4.159, 4.338], [3.397, 6.091, 5.061], [4.469, 0.164, 0.974], [2.863, 4.363, 7.804], [1.612, 1.282, 4.943], [4.819, 0.686, 2.464], [1.234, 7.296, 4.729], [6.743, 3.112, 5.949], [6.611, 6.676, 1.717], [1.926, 6.039, 5.395], [3.817, 7.288, 1.374], [1.465, 4.616, 4.88], [4.391, 5.81, 1.107], [1.72, 4.62, 3.384], [4.149, 2.703, 0.907], [5.249, 0.272, 8.219], [5.618, 5.573, 6.207], [1.575, 7.81, 2.398], [0.605, 0.02, 6.751], [2.892, 2.52, 3.346], [0.781, 2.691, 6.569], [6.454, 4.424, 6.796], [2.224, 8.449, 4.539], [0.26, 1.529, 1.826], [6.611, 7.33, 3.07], [7.929, 8.077, 3.226], [7.76, 4.821, 7.38], [5.068, 8.06, 3.355]], "H": [[3.576, 1.979, 5.228], [7.262, 7.929, 7.506], [7.617, 6.181, 0.014], [6.092, 7.313, 1.017], [6.632, 1.702, 2.239], [3.356, 1.964, 7.091]]}}, "structure_relaxed_by_dft": {"cubic_cell_side_angstrom": 8.533, "positions_angstrom": {"C": [[1.389, 1.294, 6.394], [3.408, 8.281, 5.323], [0.145, 1.758, 4.379], [7.959, 3.805, 8.481], [7.901, 0.391, 4.58], [7.718, 3.804, 2.541], [5.661, 5.42, 2.006], [0.14, 2.541, 7.955], [5.696, 8.0, 5.707], [3.12, 4.869, 2.923], [0.1, 7.982, 0.583], [2.145, 3.5, 5.695], [4.651, 8.19, 4.766], [3.833, 6.023, 3.608], [5.133, 6.359, 7.362], [3.377, 1.289, 1.081], [3.973, 3.604, 3.242], [2.16, 1.055, 0.171], [8.482, 5.911, 6.76], [1.032, 2.049, 0.604], [5.864, 1.824, 4.276], [5.307, 5.437, 3.523], [7.891, 4.954, 3.662], [3.35, 3.98, 6.475], [7.791, 6.776, 5.981], [0.172, 4.171, 1.221], [0.024, 4.302, 4.89], [1.92, 5.827, 0.875], [4.902, 7.822, 7.139], [5.59, 4.182, 7.996], [6.216, 3.97, 1.853], [4.989, 3.069, 2.232], [0.166, 0.145, 1.957], [5.666, 1.792, 2.784], [3.115, 5.031, 1.449], [0.574, 5.634, 2.975], [4.279, 4.89, 5.621], [8.269, 2.967, 5.442], [2.67, 1.173, 7.24], [6.437, 6.581, 5.433], [0.695, 7.065, 3.37], [3.812, 7.334, 2.885], [1.542, 3.3, 1.256], [5.81, 3.045, 4.822], [0.509, 5.585, 1.464], [6.545, 0.77, 5.276], [2.973, 3.748, 0.687], [1.633, 8.076, 0.157], [3.3, 1.169, 2.613], [0.168, 2.453, 2.957], [6.629, 1.693, 6.61], [5.299, 2.772, 8.442], [1.779, 7.659, 7.259], [2.274, 7.24, 1.153], [6.496, 3.604, 0.454], [2.613, 2.325, 4.791], [1.574, 3.171, 2.771], [5.612, 1.535, 7.714], [0.08, 7.911, 5.514], [4.901, 5.486, 8.326], [3.216, 8.3, 6.783], [2.057, 5.416, 7.962], [6.565, 6.117, 3.996], [1.466, 6.214, 6.898], [8.001, 6.566, 0.923], [2.666, 8.424, 3.115], [8.051, 0.091, 7.855], [7.662, 1.473, 7.697], [4.902, 4.135, 4.337], [3.415, 5.993, 5.053], [4.442, 0.174, 0.984], [2.845, 4.354, 7.807], [1.587, 1.287, 4.915], [4.815, 0.681, 2.463], [1.253, 7.307, 4.729], [6.732, 3.078, 5.97], [6.617, 6.666, 1.697], [1.941, 6.06, 5.402], [3.808, 7.28, 1.372], [1.453, 4.601, 4.888], [4.393, 5.802, 1.11], [1.708, 4.607, 3.392], [4.141, 2.701, 0.927], [5.178, 0.313, 8.192], [5.62, 5.557, 6.201], [1.54, 7.848, 2.376], [0.646, 0.018, 6.741], [2.883, 2.508, 3.346], [0.83, 2.693, 6.539], [6.458, 4.403, 6.778], [2.219, 8.487, 4.516], [0.167, 1.545, 1.759], [6.603, 7.322, 3.061], [7.93, 8.071, 3.226], [7.806, 4.77, 7.289], [5.07, 8.041, 3.334]], "H": [[3.538, 1.97, 5.234], [7.222, 7.999, 7.54], [7.638, 6.17, 8.52], [6.096, 7.306, 0.992], [6.643, 1.68, 2.284], [3.355, 2.009, 7.093]]}}, "run_times": ["melt and quenches on learned NEPs in LAMMPS, and an anneal on PET-MAD-S 1.6, 6 runs (102 to 103 atoms): 3,325 to 3,573 s each on 4 vCPUs (Intel Xeon).", "r²SCAN+rVV10 relaxation in VASP, 6 runs (102 to 103 atoms): 177 to 1,112 s each on 16 vCPUs (AMD EPYC, Intel Xeon).", "r²SCAN response to a field in VASP, with no result, 3 runs: 42 to 62 s each on 16 vCPUs (AMD EPYC).", "r²SCAN+rVV10 elastic constants in VASP, 6 runs (102 to 103 atoms): 334 to 1,109 s each on 16 vCPUs (AMD EPYC, Intel Xeon).", "HSE06 levels in VASP, 4 runs (102 to 103 atoms): 65 to 170 s each on 16 vCPUs (AMD EPYC).", "r²SCAN optical spectrum in VASP, 4 runs (102 to 103 atoms): 304 to 350 s each on 16 vCPUs (AMD EPYC, Intel Xeon).", "r²SCAN response to a field in VASP (102 atoms): 939 s on 16 vCPUs (AMD EPYC).", "r²SCAN+rVV10 force constants in VASP (102 atoms): 614 s on 16 vCPUs (AMD EPYC)."]}